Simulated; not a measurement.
{"molecule": "CuCp(NMe3)", "what": "How (cyclopentadienyl)(trimethylamine)copper ionises, takes up an electron and breaks into ions, in the gas", "formula": "C8H14CuN", "ligands": {"Cp": "cyclopentadienyl", "NMe3": "trimethylamine"}, "about": "Each species is calculated as one molecule in vacuum, in its lowest form found. Molecules are chosen to fill series, and some have never been made.", "series": ["The ions of MCp(NMe3), in the gas", "The ions of Cu(NMe3)X, in the gas", "The ions of CuCpL (L neutral), in the gas", "Ions by the loss of Cp from MCp(NMe3), in the gas", "Ions by the loss of X from Cu(NMe3)X, in the gas", "Ions by the loss of Cp from CuCpL (L neutral), in the gas", "Ions by the loss of NMe3 from MCp(NMe3), in the gas", "Ions by the loss of NMe3 from Cu(NMe3)X, in the gas", "Ions by the loss of L from CuCpL (L neutral), in the gas"], "method": {"program": "PySCF 2.15.1, with density fitting. Our own code converges most of its orbitals, by direct minimisation, moves the atoms, and does some of its sums in a faster order.", "structures": "Relaxed in ωB97X-D3(BJ) and def2-TZVP (def2-SVP on C and H past 12 atoms), with core potentials beyond Kr, and with diffuse s and p functions for an anion. Differences of its forces gave the harmonic vibrations. Hirshfeld's charges and spins rest on spherical, spin-restricted Hartree–Fock atoms in their ground configurations, with fractional fillings.", "search": "A neutral's shapes, conformers and spins were searched with the learned potential OrbMol-v2, and then with DFT. Each ion was relaxed in its likely spins, first in def2-SVP, from the neutral's structure, from forms that the potential proposed and, with up to 8 atoms, from stretched and bent ones. It's the lowest form that any start reached, even if its bonds changed. Other isomers weren't searched for, and may lie lower. For CuCp(NMe3)⁺, a low form with other bonds that the search had passed over was then tried in ωB97M-V. Whatever its spin, such a further form is given only if, with the shared terms, it's over 0.05 eV below the first in ωB97M-V, and below it in another functional too.", "energies": "Differences of single points on those structures, with all electrons and scalar relativity (X2C), in x2c-TZVPPall with diffuse s, p and d functions (on H, x2c-TZVPall with a diffuse s). Each electronic state is the lowest found in ωB97X-D3(BJ), and the other methods start from it. Open shells are unrestricted, and so is a singlet where that was found to lower it. The main method is ωB97M-V, whose VV10 term is added after convergence, and B2GP-PLYP is a double hybrid. Each species has the spin that is lowest in ωB97M-V, unless all three other functionals put another lower. PBE0, and r²SCAN more so, tend to spread a hole or an extra electron too widely, which makes such ions too stable. An anion counts only if it holds its electron, in ωB97M-V and at its own structure, since the energy of one that doesn't depends on the basis.", "shared_terms": "Every method's value includes the same spin–orbit shift, from two-component X2C with Boettger's screening, in a split-valence basis, with 30% exact and 70% non-collinear Slater exchange, whose spin part is scaled where a transition metal's spin would otherwise change. In tests that scaling itself lowered a state by up to 0.14 eV (2% of an ionisation energy), and which states had it isn't recorded. The shift can also miss much of a degenerate level's lowering, which matters most in small radicals of heavy metals. Adiabatic values and thresholds are for 0 K, with the same unscaled zero-point energies. Vertical ones have none. An affinity is positive where the anion lies below the neutral.", "neutrals_whose_search_was_refined_in_PBE0-D3(BJ)_in_dft": ["CuCp(NMe3)", "Cp", "CuCp", "NMe3"]}, "checks_against_measurements": ["On 24 measured vertical ionisation energies of transition metals' compounds (d⁰ and d¹⁰ halides and oxides, metallocenes and two carbonyls), ωB97M-V is off by a mean of 0.22 eV (2.3%), which passes the limit of 5% that was set beforehand, as do its trends. It had no case like this one, so this counts as unchecked.", "On 23 measured adiabatic ionisation energies of transition metals' compounds (small oxides, carbonyls, Cp compounds and three monofluorides), ωB97M-V is off by a mean of 0.22 eV (2.9%), which passes the limit of 5% that was set beforehand, as do its trends. It had no case like this one, so this counts as unchecked.", "On 36 measured adiabatic electron affinities of transition metals' compounds (mostly oxides and carbonyls, with only two halides), ωB97M-V is off by a mean of 0.20 eV (9.8%), which passes the limit of 12% that was set beforehand, as do its trends. It had no case like this one, so this counts as unchecked.", "On 14 measured vertical detachment energies (two thirds of them of metal halides' closed-shell anions), ωB97M-V is off by a mean of 0.13 eV (2.7%), but that is too few to judge. It gave no value for 1 more. Its mean signed error is -2.0%, and its largest is 0.22 eV. Its differences between related molecules are 17% off, and 5 of the 5 that are clearly not zero have the right sign. The other methods' mean errors are PBE0-D3(BJ) 11.1% on 14, r²SCAN-D4 15.0% on 14, B2GP-PLYP-D3(BJ) 5.4% on 14, CCSD(T) 1.2% on 14.", "On 16 measured thresholds of dissociative ionisation (of halomethanes, three hydrides and three carbonyls), ωB97M-V is off by a mean of 0.25 eV (2.1%), which passes the limit of 3% that was set beforehand, as do its trends. It had no case like this one, so this counts as unchecked.", "Vertical affinities and the other thresholds have no check of their own."], "check_of_the_search": "120 of these molecules, of up to 25 atoms, were drawn at random and calculated again from other starts, with twice the search. Of 63 main-group ones, 59 kept their ionisation energies and adiabatic affinity within 0.05 eV (about 0.5% of an ionisation energy), and in 1 a value changed by over 0.2 eV or only one search found the ion. Of 57 with a transition metal, 54 kept their ionisation energies and adiabatic affinity within 0.05 eV (about 0.5% of an ionisation energy), and in none a value changed by over 0.2 eV or only one search found the ion.", "check_in_a_second_code": "Psi4 1.11 repeated ωB97M-V's single points for 56 small molecules drawn at random, from its own first guess and with no search for the electronic state. Of 99 adiabatic ionisation energies and affinities, 88 agree within 0.02 eV (about 0.2% of an ionisation energy, or 1% of an affinity), and 9 differ by over 0.1 eV. In 8 of those Psi4's total energies are the higher, as they would be if it stopped in a higher state. The median difference is 0.3 meV. ", "doubts": ["Some of these results are doubtful; see the notes after them."], "ionisation": {"vertical_ionisation_energy": {"eV": {"ωB97M-V": 6.74, "PBE0-D3(BJ)": 6.59, "r²SCAN-D4": 6.5, "B2GP-PLYP-D3(BJ)": 7.6}, "agreement": "They agree on its sign, and span 1.10 eV (16% of ωB97M-V's).", "of_which_eV": {"spin–orbit": -0.02}}, "adiabatic_ionisation_energy": {"eV": {"ωB97M-V": 6.62, "PBE0-D3(BJ)": 6.47, "r²SCAN-D4": 6.38, "B2GP-PLYP-D3(BJ)": 7.37}, "agreement": "They agree on its sign, and span 0.99 eV (15% of ωB97M-V's).", "of_which_eV": {"zero-point": 0.0, "spin–orbit": 0.0}}, "the_ion's_relaxation_from_the_neutral's_structure_in_ωB97M-V_eV": -0.13, "the_orbital_that_is_emptied_in_ωB97M-V": {"percent_on": {"C 2p": 69, "Cu 3d": 28}, "rms_radius_Å": 1.8, "without_that_electron_it_is_a": "doublet"}}, "attachment": {"adiabatic_electron_affinity": {"the_ion_is": "loosely held pieces", "eV": {"ωB97M-V": -0.6, "PBE0-D3(BJ)": -0.5, "r²SCAN-D4": -0.56, "B2GP-PLYP-D3(BJ)": -0.7}, "agreement": "They agree on its sign, and span 0.20 eV (33% of ωB97M-V's).", "of_which_eV": {"zero-point": 0.09, "spin–orbit": 0.0}}, "anion's_vertical_detachment_energy": {"the_ion_is": "loosely held pieces", "eV": {"ωB97M-V": 1.3, "PBE0-D3(BJ)": 1.43, "r²SCAN-D4": 1.7, "B2GP-PLYP-D3(BJ)": 1.36}, "agreement": "They agree on its sign, and span 0.40 eV (31% of ωB97M-V's).", "of_which_eV": {"spin–orbit": 0.0}}, "the_extra_electron's_orbital_in_the_relaxed_anion_in_ωB97M-V": {"percent_on": {"Cu 4s": 89, "beyond the free atoms' filled and partly filled shells": 7}, "rms_radius_Å": 2.2, "without_that_electron_it_is_a": "singlet"}, "notes": ["At the neutral's structure, CuCp(NMe3)⁻ isn't bound in these calculations, so no vertical affinity is given.", "CuCp(NMe3)⁻ has 1 stretched or broken Cu–N bond (6.48 Å). Without the long bond, its pieces are C5H5Cu (Hirshfeld charge -0.95) and C3H9N (Hirshfeld charge -0.05).", "A spectrum is unlikely to show the adiabatic value, since that form is so unlike the neutral, and a barrier may lie between them.", "In ωB97M-V the anion lies above the neutral and a free electron, so it's at best metastable.", "With its dipole of 5.9 D in ωB97M-V, the neutral may hold an electron very weakly at its own structure, farther out than these bases reach."]}, "breaking": {"a_threshold_is": "The least energy that an electron has to bring, for two parts at rest in their lowest forms. An ion can appear later than that, since no barrier or rate of breaking is calculated, and attachment happens only at the molecule's resonances, which aren't calculated either. A negative threshold means that the step gives out energy. To break a bond into neutrals or an ion pair, an electron usually has to excite the molecule first, which can take several eV more than the energy given. Only the breaks that are listed were calculated, and another, such as one within a ligand or the loss of H2 or HX, may need less.", "breaks": [{"parts": [{"species": "Cu(NMe3)", "name": "(trimethylamine)copper", "spins": {"Cu(NMe3)": "doublet", "Cu(NMe3)⁺": "singlet", "Cu(NMe3)⁻": "singlet"}, "in_ωB97M-V_eV": {"adiabatic ionisation energy": 5.47, "adiabatic electron affinity, to Cu(NMe3)⁻ (as loosely held pieces)": 0.67}, "notes": ["Cu(NMe3)⁻ has 1 stretched or broken Cu–N bond (4.71 Å). Without the long bond, its pieces are Cu (Hirshfeld charge -0.87) and C3H9N (Hirshfeld charge -0.12).", "In the search's def2-SVP, the lowest form with the neutral's bonds is a singlet 0.2 eV higher, which may not be a minimum."]}, {"species": "Cp", "name": "cyclopentadienyl radical", "spins": {"Cp": "doublet", "Cp⁺": "triplet", "Cp⁻": "singlet"}, "in_ωB97M-V_eV": {"adiabatic ionisation energy": 8.32, "adiabatic electron affinity": 1.78}}], "thresholds": [{"bond dissociation energy at 0 K": "CuCp(NMe3) → Cu(NMe3) + Cp", "eV": {"ωB97M-V": 3.31, "PBE0-D3(BJ)": 3.12, "r²SCAN-D4": 3.18, "B2GP-PLYP-D3(BJ)": 3.39}, "agreement": "They agree on its sign, and span 0.27 eV (8% of ωB97M-V's).", "of_which_eV": {"zero-point": -0.14, "spin–orbit": 0.0}}, {"dissociative ionisation": "e⁻ + CuCp(NMe3) → Cu(NMe3)⁺ + Cp + 2 e⁻", "eV": {"ωB97M-V": 8.78, "PBE0-D3(BJ)": 8.73, "r²SCAN-D4": 8.98, "B2GP-PLYP-D3(BJ)": 8.9}, "agreement": "They agree on its sign, and span 0.25 eV (3% of ωB97M-V's).", "of_which_eV": {"zero-point": -0.11, "spin–orbit": 0.0}, "dissociation_energy_of_CuCp(NMe3)⁺_into_these_in_ωB97M-V_eV": 2.16}, {"dissociative ionisation": "e⁻ + CuCp(NMe3) → Cu(NMe3) + Cp⁺ + 2 e⁻", "eV": {"ωB97M-V": 11.63, "PBE0-D3(BJ)": 11.37, "r²SCAN-D4": 11.38, "B2GP-PLYP-D3(BJ)": 11.57}, "agreement": "They agree on its sign, and span 0.26 eV (2% of ωB97M-V's).", "of_which_eV": {"zero-point": -0.06, "spin–orbit": 0.0}, "dissociation_energy_of_CuCp(NMe3)⁺_into_these_in_ωB97M-V_eV": 5.01}, {"dissociative attachment": "e⁻ + CuCp(NMe3) → Cu(NMe3)⁻ (as loosely held pieces) + Cp", "eV": {"ωB97M-V": 2.64, "PBE0-D3(BJ)": 2.43, "r²SCAN-D4": 2.59, "B2GP-PLYP-D3(BJ)": 2.82}, "agreement": "They agree on its sign, and span 0.39 eV (15% of ωB97M-V's).", "of_which_eV": {"zero-point": -0.18, "spin–orbit": 0.0}, "dissociation_energy_of_CuCp(NMe3)⁻_into_these_in_ωB97M-V_eV": 2.05}, {"dissociative attachment": "e⁻ + CuCp(NMe3) → Cu(NMe3) + Cp⁻", "eV": {"ωB97M-V": 1.53, "PBE0-D3(BJ)": 1.39, "r²SCAN-D4": 1.49, "B2GP-PLYP-D3(BJ)": 1.55}, "agreement": "They agree on its sign, and span 0.16 eV (10% of ωB97M-V's).", "of_which_eV": {"zero-point": -0.13, "spin–orbit": 0.0}, "dissociation_energy_of_CuCp(NMe3)⁻_into_these_in_ωB97M-V_eV": 0.93}, {"ion pair": "e⁻ + CuCp(NMe3) → Cu(NMe3)⁺ + Cp⁻ + e⁻", "eV": {"ωB97M-V": 7.0, "PBE0-D3(BJ)": 7.0, "r²SCAN-D4": 7.29, "B2GP-PLYP-D3(BJ)": 7.06}, "agreement": "They agree on its sign, and span 0.29 eV (4% of ωB97M-V's).", "of_which_eV": {"zero-point": -0.1, "spin–orbit": 0.0}}]}, {"parts": [{"species": "CuCp", "name": "(cyclopentadienyl)copper", "spins": {"CuCp": "singlet", "CuCp⁺": "doublet", "CuCp⁻": "doublet"}, "in_ωB97M-V_eV": {"adiabatic ionisation energy": 7.52, "adiabatic electron affinity": 0.72}}, {"species": "NMe3", "name": "trimethylamine", "spins": {"NMe3": "singlet", "NMe3⁺": "doublet"}, "in_ωB97M-V_eV": {"adiabatic ionisation energy": 7.72}, "notes": ["No form of NMe3⁻ was found that holds its electron and lies less than 1 eV above NMe3, in ωB97X-D3(BJ) and without zero-point energy."]}], "thresholds": [{"bond dissociation energy at 0 K": "CuCp(NMe3) → CuCp + NMe3", "eV": {"ωB97M-V": 1.51, "PBE0-D3(BJ)": 1.54, "r²SCAN-D4": 1.79, "B2GP-PLYP-D3(BJ)": 1.67}, "agreement": "They agree on its sign, and span 0.28 eV (19% of ωB97M-V's).", "of_which_eV": {"zero-point": -0.07, "spin–orbit": 0.0}}, {"dissociative ionisation": "e⁻ + CuCp(NMe3) → CuCp⁺ + NMe3 + 2 e⁻", "eV": {"ωB97M-V": 9.03, "PBE0-D3(BJ)": 8.98, "r²SCAN-D4": 9.13, "B2GP-PLYP-D3(BJ)": 9.27}, "agreement": "They agree on its sign, and span 0.29 eV (3% of ωB97M-V's).", "of_which_eV": {"zero-point": -0.13, "spin–orbit": 0.0}, "dissociation_energy_of_CuCp(NMe3)⁺_into_these_in_ωB97M-V_eV": 2.41}, {"dissociative ionisation": "e⁻ + CuCp(NMe3) → CuCp + NMe3⁺ + 2 e⁻", "eV": {"ωB97M-V": 9.24, "PBE0-D3(BJ)": 9.1, "r²SCAN-D4": 9.26, "B2GP-PLYP-D3(BJ)": 9.37}, "agreement": "They agree on its sign, and span 0.27 eV (3% of ωB97M-V's).", "of_which_eV": {"zero-point": -0.11, "spin–orbit": 0.0}, "dissociation_energy_of_CuCp(NMe3)⁺_into_these_in_ωB97M-V_eV": 2.62}, {"dissociative attachment": "e⁻ + CuCp(NMe3) → CuCp⁻ + NMe3", "eV": {"ωB97M-V": 0.79, "PBE0-D3(BJ)": 0.67, "r²SCAN-D4": 0.73, "B2GP-PLYP-D3(BJ)": 0.88}, "agreement": "They agree on its sign, and span 0.21 eV (27% of ωB97M-V's).", "of_which_eV": {"zero-point": -0.12, "spin–orbit": 0.0}, "dissociation_energy_of_CuCp(NMe3)⁻_into_these_in_ωB97M-V_eV": 0.2}, {"ion pair": "e⁻ + CuCp(NMe3) → CuCp⁻ + NMe3⁺ + e⁻", "eV": {"ωB97M-V": 8.52, "PBE0-D3(BJ)": 8.23, "r²SCAN-D4": 8.2, "B2GP-PLYP-D3(BJ)": 8.58}, "agreement": "They agree on its sign, and span 0.38 eV (4% of ωB97M-V's).", "of_which_eV": {"zero-point": -0.16, "spin–orbit": 0.0}}]}], "notes": ["In ωB97M-V the lowest dissociative ionisation here is e⁻ + CuCp(NMe3) → Cu(NMe3)⁺ + Cp + 2 e⁻, at 8.78 eV. It's the lowest in the other methods too.", "In ωB97M-V the lowest dissociative attachment here is e⁻ + CuCp(NMe3) → CuCp⁻ + NMe3, at 0.79 eV. It's the lowest in the other methods too."]}, "structures": [{"species": "CuCp(NMe3)", "spin": "singlet", "in_ωB97X-D3(BJ)": {"parts": [{"part": "Cu", "count": 1, "Hirshfeld_charge_e": 0.31}, {"part": "Cp", "count": 1, "distances_Å": {"Cu–C": [2.216, 2.221, 2.227, 2.235, 2.239]}, "Hirshfeld_charge_e": -0.49}, {"part": "NMe3", "count": 1, "distances_Å": {"Cu–N": 1.989}, "Hirshfeld_charge_e": 0.19}], "angles_degrees": {"Cp–Cu–N": [178]}, "zero_point_energy_eV": 5.619, "atoms_Å": "Cu 0.000 0.000 0.000; C 1.464 -1.256 1.101; C 1.443 0.047 1.682; C 1.877 0.978 0.692; C 2.169 0.250 -0.499; C 1.913 -1.130 -0.247; H 1.218 -2.189 1.610; H 1.181 0.284 2.714; H 2.000 2.053 0.833; H 2.553 0.671 -1.429; H 2.066 -1.949 -0.951; C -2.099 -0.694 -1.773; N -1.861 0.241 -0.660; C -2.029 1.626 -1.129; C -2.809 -0.034 0.432; H -1.955 -1.725 -1.421; H -3.126 -0.584 -2.171; H -1.376 -0.496 -2.576; H -1.835 2.319 -0.300; H -3.055 1.794 -1.512; H -1.307 1.831 -1.930; H -2.616 0.654 1.266; H -2.667 -1.063 0.790; H -3.855 0.091 0.091"}}, {"species": "CuCp(NMe3)⁺", "spin": "doublet", "⟨S²⟩_in_ωB97M-V": 0.76, "starts_relaxed": {"by the learned potential": 26, "by DFT": 3}, "in_ωB97X-D3(BJ)": {"parts": [{"part": "Cu", "count": 1, "Hirshfeld_charge_e": 0.53, "Hirshfeld_spin": 0.36}, {"part": "Cp", "count": 1, "distances_Å": {"Cu–C": [2.149, 2.224, 2.23, 2.253, 2.263]}, "Hirshfeld_charge_e": 0.15, "Hirshfeld_spin": 0.62}, {"part": "NMe3", "count": 1, "distances_Å": {"Cu–N": 1.967}, "Hirshfeld_charge_e": 0.33, "Hirshfeld_spin": 0.03}], "angles_degrees": {"Cp–Cu–N": [153]}, "zero_point_energy_eV": 5.618, "atoms_Å": "Cu 0.000 0.000 0.000; C 1.744 -0.804 0.964; C 1.587 0.543 1.469; C 1.727 1.410 0.388; C 2.013 0.604 -0.812; C 2.049 -0.745 -0.438; H 1.696 -1.715 1.565; H 1.394 0.816 2.506; H 1.665 2.499 0.414; H 2.196 1.005 -1.810; H 2.265 -1.596 -1.084; C -1.962 -0.298 -2.025; N -1.708 0.528 -0.820; C -1.659 1.959 -1.200; C -2.790 0.313 0.171; H -2.001 -1.360 -1.746; H -2.922 -0.016 -2.489; H -1.153 -0.147 -2.753; H -1.467 2.572 -0.309; H -2.618 2.269 -1.650; H -0.854 2.120 -1.930; H -2.604 0.927 1.063; H -2.825 -0.747 0.461; H -3.767 0.594 -0.258"}}, {"species": "CuCp(NMe3)⁻", "spin": "doublet", "⟨S²⟩_in_ωB97M-V": 0.75, "starts_relaxed": {"by the learned potential": 22, "by DFT": 3}, "in_ωB97X-D3(BJ)": {"parts": [{"part": "Cu", "count": 1, "Hirshfeld_charge_e": -0.21, "Hirshfeld_spin": 0.89}, {"part": "Cp", "count": 1, "distances_Å": {"Cu–C": [2.421, 2.465, 2.471, 2.539, 2.543]}, "Hirshfeld_charge_e": -0.74, "Hirshfeld_spin": 0.11}, {"part": "NMe3", "count": 1, "distances_Å": {"Cu–N": 6.48}, "Hirshfeld_charge_e": -0.05, "Hirshfeld_spin": 0.0}], "angles_degrees": {"Cp–Cu–N": [8]}, "zero_point_energy_eV": 5.524, "atoms_Å": "Cu 0.000 0.000 0.000; C -0.515 -0.430 2.449; C -0.412 -1.710 1.836; C 0.915 -1.860 1.346; C 1.635 -0.669 1.656; C 0.749 0.215 2.339; H -1.412 -0.010 2.910; H -1.215 -2.445 1.746; H 1.315 -2.734 0.827; H 2.686 -0.474 1.426; H 0.999 1.210 2.714; C -0.500 -2.792 5.696; N 0.775 -2.184 6.051; C 0.615 -0.751 6.264; C 1.767 -2.434 5.006; H -1.230 -2.623 6.506; H -0.915 -2.387 4.750; H -0.371 -3.880 5.576; H -0.112 -0.575 7.075; H 1.579 -0.312 6.569; H 0.268 -0.223 5.352; H 1.904 -3.522 4.885; H 1.481 -2.006 4.025; H 2.734 -2.001 5.308"}}], "notes_on_the_results": {"doubts": ["The double hybrid lies 0.86 eV outside the other functionals' range for the vertical ionisation energy (and over 0.6 eV for the adiabatic ionisation energy). Either side may be wrong, as where one determinant describes a species badly.", "The methods disagree on the form of CuCp(NMe3)⁺: another is lower in B2GP-PLYP-D3(BJ), by up to 0.74 eV.", "CuCp⁻ keeps 1 imaginary mode, of up to 67i cm⁻¹, which pushing the atoms that way didn't remove."]}, "run_times": ["ωB97X-D3(BJ) relaxations of a neutral species, with its vibrations, and its single points in four functionals and with spin–orbit coupling, and its ions at that structure, its Hartree–Fock orbitals and its dipole in small fields, in PySCF (24 atoms): 1,359 s on 16 vCPUs (AMD EPYC).", "search over the ions' shapes, conformers and spins, with the learned potential OrbMol-v2, 5 runs (10 to 24 atoms): 26 to 143 s each on 4 vCPUs (AMD EPYC).", "ωB97X-D3(BJ) relaxations of a cation, with its vibrations, and its single points in four functionals and with spin–orbit coupling, in PySCF (24 atoms): 1,403 s on 16 vCPUs (Intel Xeon).", "ωB97X-D3(BJ) relaxations of an anion, with its vibrations, and its single points in four functionals and with spin–orbit coupling, in PySCF (24 atoms): 2,068 s on 16 vCPUs (AMD EPYC).", "ωB97X-D3(BJ) relaxations of a cation, with its vibrations, and its single points in four functionals and with spin–orbit coupling, in PySCF, 2 runs (11 to 24 atoms): 880 to 1,129 s each on 8 vCPUs (AMD EPYC).", "search over shapes, conformers and spins, with the learned potential OrbMol-v2 (14 atoms): 22 s on 4 vCPUs (Intel Xeon).", "ωB97X-D3(BJ) relaxations of a neutral species, with its vibrations, and its single points in four functionals and with spin–orbit coupling, and its ions at that structure, its Hartree–Fock orbitals and its dipole in small fields, in PySCF, 3 runs (10 to 14 atoms): 304 to 974 s each on 4 vCPUs (AMD EPYC).", "ωB97X-D3(BJ) relaxations of a cation, with its vibrations, and its single points in four functionals and with spin–orbit coupling, in PySCF, 3 runs (10 to 14 atoms): 242 to 537 s each on 4 vCPUs (AMD EPYC).", "ωB97X-D3(BJ) relaxations of an anion, with its vibrations, and its single points in four functionals and with spin–orbit coupling, in PySCF, 2 runs (10 to 14 atoms): 441 to 696 s each on 4 vCPUs (AMD EPYC).", "ωB97X-D3(BJ) relaxations of a neutral species, with its vibrations, and its single points in four functionals and with spin–orbit coupling, and its ions at that structure, its Hartree–Fock orbitals and its dipole in small fields, in PySCF (11 atoms): 721 s on 8 vCPUs (AMD EPYC).", "ωB97X-D3(BJ) relaxations of an anion, with its vibrations, and its single points in four functionals and with spin–orbit coupling, in PySCF (11 atoms): 577 s on 8 vCPUs (AMD EPYC).", "ωB97X-D3(BJ) relaxations of an anion, in PySCF (13 atoms): 129 s on 4 vCPUs (AMD EPYC)."]}